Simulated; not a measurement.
{"formula": "Sr2Rh3PtAs4", "space_group": "P-4m2", "property": "optical response and colour of a metal", "method": {"name": "r²SCAN", "program": "dft", "known_error": "In our tests on 21 metals, its reflectance near 633 nm missed the measured one by 4 percentage points in the median, but by 19 to 28 in copper, TiN and AuAl₂, and in an earlier test by 38 in VN."}, "notes": ["The spectrum is that of independent particles, without local fields or spin–orbit coupling. The free electrons' damping isn't calculated, but taken as 0.1 eV. The transitions between bands are smeared by 0.1 eV, and their lifetimes, which would smooth peaks and dips, are left out.", "A reflectance is a flat surface's at normal incidence, and the colour is that of its mirror reflection in daylight. They and ε are means over polarisations. The film is free-standing and has that mean ε, and the sunlight is AM1.5G. The sphere is far smaller than the wavelength, and a value for a range is a mean over photon energy.", "The lowest plasmon is taken as the first energy at which ε₁ rises through zero with an ε₂ under 2, or under 5 if that zero is sharp. The strongest peak of energy loss can lie far higher. Over 8 eV ε₁ often grazes zero, so the plasmon can be many eV wide, and another zero could have counted. Its energy hasn't been tested against measurement."], "structure": {"cell": {"a": 4.413, "c": 9.801}, "sites": [["Sr", "2g", 0, 0.5, 0.2568], ["Rh", "1a", 0, 0, 0], ["Rh", "2g", 0, 0.5, 0.6139], ["Pt", "1b", 0.5, 0.5, 0], ["As", "1c", 0.5, 0.5, 0.5], ["As", "1d", 0, 0, 0.5], ["As", "2g", 0, 0.5, 0.8684]], "relaxed_in": "r²SCAN", "starting_structure": "a calculated one from the Alexandria database"}, "values": {"unscreened_plasma_energy_of_free_electrons_eV": 4.22, "least_unscreened_plasma_energy_over_polarisations_eV": 2.65, "polarisation_of_plasmon_and_onset": "across c", "lowest_plasmon_eV": 16.38, "interband_onset_eV": null, "reflectance_percent": {"450 nm": 39, "550 nm": 46, "633 nm": 49, "650 nm": 51}, "permittivity_at_633_nm": {"ε1": -3.3, "ε2": 9.4}, "interband_ε2": {"0.5 eV": 56, "0.75 eV": 38, "1 eV": 26, "1.25 eV": 26, "1.5 eV": 18, "2 eV": 9.2, "3 eV": 6.5, "5 eV": 7.3}, "plasmonic_quality_−ε1/ε2_at_633_nm": 0.35, "colour_CIELAB": {"L*": 74, "a*": -1, "b*": 9, "C*": 9}, "sunlight_absorbed_by_an_opaque_piece_percent": 42, "daylight_through_a_10_nm_film_percent": 42, "width_of_hyperbolic_range_eV": 0.0, "absorption_of_a_small_sphere_in_water_um2_per_um3": {"400 to 700 nm": 28, "700 to 1350 nm": 7.0}, "mean_interband_ε2_from_800_to_2500_nm": 31}, "ground_state": {"method": "r²SCAN", "program": "dft", "energy_above_hull_meV_per_atom": 76, "magnetic_order": "none"}, "notes_on_the_results": {"notes": ["The free electrons' plasma energy is 4.22 eV (4.8 across c and 2.7 along c). The plasmon is given for light polarised across c, where the crystal conducts best. That polarisation's ε₁ first rises through zero at 2.00 eV, but with an ε₂ of 9.1 that is too damped to count as a plasmon. The lowest zero that is sharp, or has little loss, is the plasmon at 16.38 eV.", "Up to 8 eV, the mean ε₂ of the transitions between bands has a local peak of 7.8 at 6.0 eV. For light polarised across c, the ε₂ of the transitions between bands is already over 1 at 0.3 eV, the lowest energy that is looked at, so no onset is given. A clear window, in which it stays under 1 just above the plasmon, is looked for only where the plasmon lies under 5 eV.", "At 633 nm, by axis, ε is −0.47 + 8.6i across c and −8.9 + 11i along c. Depending on the polarisation, it reflects 41% across c and 65% along c, a contrast of 24 points.", "Between 0.5 and 5 eV, a small sphere of it in water absorbs with its most prominent peak at 2.95 eV, where its cross-section for each volume is 37 μm² per μm³ and ε is −1.2 + 4.8i for the polarisation that absorbs most. By 5 eV that cross-section has risen further, to 44. The sphere's plasmon needs ε₁ near −3.5 and a small ε₂.", "From 6.57 eV to 7.37 eV, ε₁ is negative for one polarisation and positive for another, and that is the widest of several such stretches. But to count as hyperbolic it has to be larger in size than ε₂ in both, and no such range is 0.05 eV wide. Within that stretch it comes nearest at 6.92 eV, where ε is −0.65 + 6.2i across c and 1.6 + 4.7i along c."]}, "run_times": {"this_property": ["r²SCAN single point with independent-particle optics (10 atoms, 294 k-points, 147-point k-mesh for the optics, 164 bands, k·p interpolation between the k-points): 1.7 min on 4 vCPUs (AMD EPYC)."]}}